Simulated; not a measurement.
{"formula": "BiInTe3", "space_group": "P2_1/m", "property": "relaxed structure and formation energy", "method": {"name": "r²SCAN+rVV10", "program": "dft", "known_error": "On compounds with a large volume per atom in our tests, it missed measured formation enthalpies by 0.06 eV per atom and volumes by 1.7% on average. Its competing phases and elements may have used one too. Put on one zero, their energies agreed within 0.13 meV per atom in nine of ten, but about one magnetic run in fifty ended in another state."}, "notes": ["DFT took every step of the relaxation. No distortion of lower symmetry was looked for, except any that an order of spins or orbitals brings, so the crystal may be unstable against one.", "The values with spin–orbit coupling rest on a further run, with no atom moved. All the others leave it out. In our tests on four compounds of Pb, formation energies lay 0.12 eV per atom below measured enthalpies on average without the coupling, and 0.03 below with it.", "The hull is built from a list of measured and predicted phases of these elements, in the same method. Most of those were relaxed by a learned potential and then loosely by DFT, which in a few left the potential's cell as it was.", "Without spin–orbit coupling, which lowers free atoms of Tl, Pb, Bi and Po, the cohesive energy is too high.", "A label such as Te1 counts that element's sites, in the structure's order.", "The formation energy is relative to rhombohedral Bi, fcc In and trigonal Te.", "Its two gaps alone don't show whether spin–orbit coupling has inverted the bands.", "Without spin–orbit coupling, the gap in r²SCAN+rVV10 of a compound of Pb, Bi or Po can be far wider than the real one, as it is in PbTe and Bi₂Te₃.", "With spin–orbit coupling a gap in r²SCAN+rVV10 is usually too narrow, unless the bands are inverted, so it needn't be nearer the real one than the gap without."], "caution": "Some of these results are doubtful; see the notes after them.", "values": {"formation_energy_eV_per_atom": -0.235, "energy_above_hull_meV_per_atom": 109, "cohesive_energy_eV_per_atom": 2.78, "band_gap_eV": 0.44, "gap_is_direct": false, "least_direct_gap_eV": 0.45, "density_g_per_cm3": 6.01, "volume_Å3_per_atom": 39.05, "magnetic_order": "none", "formation_energy_with_spin_orbit_eV_per_atom": -0.193, "band_gap_with_spin_orbit_eV": 0.1, "least_direct_gap_with_spin_orbit_eV": 0.15, "dimensions_of_bonding": 3, "is_polar": false, "nearest_neighbours_Å": {"In–Te": 2.71, "Bi–Te": 3.06}, "neighbours": {"Bi": "6 Te at 3.06 to 3.35 Å [BiTe₆ trigonal prism]", "In": "4 Te (1 at 2.71, 2 at 2.84 and 1 at 2.90 Å) [InTe₄ tetrahedron, angles 98 to 120°]", "Te1": "3 Bi (2 at 3.06 and 1 at 3.09 Å)", "Te2": "1 In at 2.71 Å and 3 Bi (2 at 3.25 and 1 at 3.35 Å)", "Te3": "3 In (2 at 2.84 and 1 at 2.90 Å)"}, "shortest_distances_of_other_pairs_Å": {"In–In": 3.65}, "lowest_mixture_of_other_formulas": [{"formula": "Bi2Te3", "space_group": "R-3m", "share_of_atoms": 0.5, "formation_energy_eV_per_atom": -0.268, "structure_is_from": "the Materials Project"}, {"formula": "In2Te3", "space_group": "Cc", "share_of_atoms": 0.5, "formation_energy_eV_per_atom": -0.42, "structure_is_from": "our own calculations"}], "energy_above_that_mixture_meV_per_atom": 109, "lower_form_from_a_second_start": {"space_group": "P2_1/m", "cell": {"a": 8.636, "b": 4.378, "c": 10.913, "beta": 72.75}, "sites": [["Bi", "2e", 0.181, 0.25, 0.3636], ["In", "2e", 0.4516, 0.25, 0.8788], ["Te", "2e", 0.0826, 0.25, 0.639], ["Te", "2e", 0.5616, 0.25, 0.6196], ["Te", "2e", 0.7299, 0.25, -0.0176]]}}, "structure": {"cell": {"a": 8.136, "b": 4.28, "c": 11.215, "beta": 89.6}, "sites": [["Bi", "2e", 0.2075, 0.25, 0.4351], ["In", "2e", 0.4416, 0.25, 0.8756], ["Te", "2e", 0.0151, 0.25, 0.6734], ["Te", "2e", 0.5078, 0.25, 0.6381], ["Te", "2e", 0.7371, 0.25, 0.0193]], "relaxed_in": "r²SCAN+rVV10", "before_relaxation": {"source": "a calculated one from the Alexandria database", "space_group": "P2_1/m", "cell": {"a": 8.318, "b": 4.379, "c": 11.473, "beta": 92.56}, "sites": [["Bi", "2e", 0.2069, 0.25, 0.4401], ["In", "2e", 0.4519, 0.25, 0.8707], ["Te", "2e", 0.0183, 0.25, 0.666], ["Te", "2e", 0.5177, 0.25, 0.6366], ["Te", "2e", 0.7282, 0.25, 0.0372]]}}, "notes_on_the_results": {"notes": ["With a gap as narrow as this crystal's, r²SCAN+rVV10 can put the wrong valley lowest, as it does in Ge.", "In a separate calculation of its elastic constants at 0 K, a strain lowered the structure's energy, so it came out mechanically unstable. These values are for it undistorted.", "Started from a learned potential's guess instead, DFT relaxes the crystal into another form, with space group P2_1/m and 39.40 Å³ per atom, which is 39 meV per atom lower.", "Neighbours in that form: Bi has 5 Te (1 at 2.87 and 4 at 3.16 Å) [BiTe₅ square pyramid]. In has 4 Te (1 at 2.70, 2 at 2.85 and 1 at 2.94 Å) [InTe₄ tetrahedron, angles 100 to 122°]. Te1 has 3 Bi (1 at 2.87 and 2 at 3.16 Å). Te2 has 1 In at 2.70 Å and 2 Bi at 3.16 Å. Te3 has 3 In (2 at 2.85 and 1 at 2.94 Å). The shortest In–In distance is 3.71 Å.", "In that form the strongest bonds, judged by their lengths, form layers, and the shortest contact between those is Te–Te at 3.79 Å.", "The other values and the later notes are of the crystal, and not of that form.", "Another structure of this formula, one built by analogy in space group P2_1/m too but with its atoms arranged differently, lies 77 meV per atom below the crystal. That structure has a formation energy of −0.312 eV per atom and 35.4 Å³ per atom, and is listed with 10 atoms in its primitive cell. On its own mesh of k-points, that structure's gap is 0.6 eV in r²SCAN+rVV10 (a full calculation, which looks between those k-points, may find it up to 1 eV narrower, or closed).", "No moments survive from a start with parallel spins.", "The band gap is indirect, from the zone-boundary point k = (0, 0, 0.5) to a point near k = (0, 0, 0.11). At their nearest, the two edges' k-points lie 0.22 Å⁻¹ apart. The least direct gap lies at a point near k = (0, 0, 0.17). Here k is in the reciprocal axes of the conventional cell."]}, "run_times": {"relaxation_and_ground_state": ["The learned potential PET-MAD, first guess at the structure, which DFT may not use (10 atoms): 13 s on 4 vCPUs (Intel Xeon).", "r²SCAN+rVV10 single point, 3 runs (10 atoms): from 7 s (36 k-points) to 23 s (24 k-points, spin-polarised) on 4 vCPUs, summing to 44 s.", "r²SCAN+rVV10 relaxation, 6 runs (10 atoms): from 13 s to 49 s (both of those: 24 k-points, 8 steps) on 4 vCPUs, summing to 2.7 min.", "r²SCAN+rVV10 single point with band energies, 3 runs (10 atoms, 60 k-points): from 10 s (bands at 10 k-points) to 22 s (bands at 125 k-points) on 4 vCPUs, summing to 49 s.", "r²SCAN+rVV10+SOC single point with band energies (10 atoms, 36 k-points, bands at 13 k-points): 46 s on 4 vCPUs (Intel Xeon 6975P-C).", "r²SCAN+rVV10+SOC single point with band energies (10 atoms, 36 k-points, with a search for the band edges over many further k-points): 15 s on 16 vCPUs (AMD EPYC).", "Together these used 25 vCPU-minutes."]}}